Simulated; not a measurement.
{"formula": "ScCo6Zn6", "space_group": "Immm", "property": "Bader charges", "method": {"name": "r²SCAN, with Bader's analysis of the density", "program": "our DFT code", "known_error": "In our tests on over 100 crystals, our DFT code's and VASP's mean charges of an element differed by 0.01 e in the median, and by about 0.3 e at most, in perchlorates, where our DFT code's match a calculation with all the electrons."}, "notes": ["Sites are numbered by element in the order of the structure's list, and are given only where an element's atoms differ by 0.05 e or more.", "A Bader charge is not an oxidation state: in a salt it's usually smaller, and in an alloy it also counts how the atoms share the space.", "Our own script averages the atoms' charges, and gives any maximum of the density on a bond between two like atoms of a non-metal or metalloid to those atoms.", "Electrons between the atoms, as in an electride, count as an atom's unless the density has a maximum there.", "The remaining notes are on the crystal's structure and ground state.", "r²SCAN puts the magnetic metals Cr, Fe and Co too low in energy beside many of their compounds, so one that has been made can seem unstable, most of all where that element is among its competing phases.", "r²SCAN can give a metal moments that are too large, or that the real one lacks, and can choose the wrong order."], "structure": {"cell": {"a": 4.832, "b": 8.382, "c": 8.443}, "sites": [["Sc", "2a", 0, 0, 0], ["Co", "4j", 0.5, 0, 0.237], ["Co", "8k", 0.25, 0.25, 0.25], ["Zn", "4g", 0, 0.3462, 0], ["Zn", "4h", 0, 0.3076, 0.5], ["Zn", "4i", 0, 0, 0.3313]], "relaxed_in": "r²SCAN", "starting_structure": "a calculated one from the Alexandria database"}, "values": {"mean_charges_e": {"Sc": 1.62, "Co": -0.26, "Zn": -0.01}, "charges_of_unlike_sites_e": {"Zn1": 0.03, "Zn2": -0.09, "Zn3": 0.02}, "mean_basin_volumes_Å3": {"Sc": 11.2, "Co": 12.9, "Zn": 13.7}}, "ground_state": {"method": "r²SCAN", "program": "our DFT code", "energy_above_hull_meV_per_atom": 5, "magnetic_order": "ferromagnetic"}, "run_times": {"this_property": ["Our DFT code, r²SCAN single point with Bader charges (13 atoms, 600 k-points, spin-polarised): 55 s on 16 vCPUs (AMD EPYC)."]}}